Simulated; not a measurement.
{"formula": "Ti3Ta2C4", "space_group": "C2/m", "property": "orbital make-up of the electronic states", "method": {"name": "r²SCAN, with Löwdin's projections of the states", "program": "our DFT code", "known_error": "In our tests on 61 crystals, our DFT code and VASP agreed within 0.05 eV on a centre and 1 point on a share nine times in ten, but another choice of orbitals often changes a share by 10 to 60% of itself, and typically moves a centre by 0.1 eV, or by 0.3 for an early metal's d and 0.7 for a metal's p."}, "notes": ["Our DFT code projects the states on free atoms' orbitals, made orthogonal by Löwdin's method, and our own script averages over energy, so counts and shares are approximate.", "A shell's centre is the mean energy of the middle 80% of its filled states, over all its element's atoms, and its marks are the means around their 10% and 90% points. Its count includes its share of the bonds, so a formally empty shell has one too.", "Energies are from the Fermi level, and states are counted down to −17 eV. A shell may have gaps between its marks, so its centre is a mean and needn't be a level. Weight in a distant band can pull a mark far out, and the centre too.", "Densities of states are of both spins, and are converged to about 5%, except beside narrow peaks and in dips. Those at the Fermi level are averaged over about 0.1 eV, so beside a steep edge they take in its tail.", "The rest of the states lies in shells that aren't named, such as most elements' outer s, or in no orbital, as between the atoms. Most metals' empty p shells aren't projected on, so their neighbours' counts and shares take in part of that weight.", "These states are calculated without spin–orbit coupling, which would split Ta 5d."], "values": {"filled_shells": {"Ti 3d": {"electrons_per_atom": 2.8, "centre_eV": -3.12, "lower_mark_eV": null, "upper_mark_eV": -0.7}, "Ta 5d": {"electrons_per_atom": 3.8, "centre_eV": null, "lower_mark_eV": null, "upper_mark_eV": -0.7}, "C 2p": {"electrons_per_atom": 3.3, "centre_eV": -3.93, "lower_mark_eV": -5.8, "upper_mark_eV": -2.2}}, "states_at_the_fermi_level_per_eV_per_atom": 0.28, "mean_states_per_eV_per_atom_in_ranges_from_the_fermi_level": {"−1.5 to 0 eV": 0.27, "−0.3 to 0 eV": 0.31, "0 to 0.3 eV": 0.33, "0 to 1.5 eV": 0.36}, "shares_at_the_fermi_level_percent": {"Ti 3d": 43, "Ta 5d": 41, "C 2p": 12, "the rest": 4}, "states_at_the_fermi_level_per_eV_per_atom_of_its_element": {"Ti 3d": 0.37, "Ta 5d": 0.52, "C 2p": 0.076}}, "structure": {"cell": {"a": 10.206, "b": 3.108, "c": 7.524, "beta": 119.34}, "sites": [["Ti", "2a", 0, 0, 0], ["Ti", "4i", 0.2063, 0, 0.812], ["Ta", "4i", 0.3971, 0, 0.6106], ["C", "4i", 0.1995, 0, 0.2992], ["C", "4i", 0.3984, 0, 0.1009]], "relaxed_in": "r²SCAN", "starting_structure": "a calculated one from the Alexandria database"}, "ground_state": {"method": "r²SCAN", "program": "our DFT code", "energy_above_hull_meV_per_atom": 35, "magnetic_order": "none"}, "notes_on_the_results": {"notes": ["Part of Ta 5d lies far down, among the s bands, which pull its lower mark down to −9.1 eV, and can pull its centre too, which comes out at −3.61 eV, so neither is given as a value.", "Part of Ti 3d lies far down, among the s bands, which pull its lower mark down to −8.0 eV, so that isn't given as a value.", "Within 1.5 eV of the Fermi level the density of states, per eV and atom and averaged over about 0.1 eV, is highest (0.55) at the upper end of that range. Within 1.5 eV of the Fermi level it is lowest (0.20) at −1.30 eV."]}, "run_times": {"this_property": ["Our DFT code, r²SCAN single point with density of states (9 atoms, 12×12×12 k-mesh, 23×23×23 k-mesh for the density of states): 83 s on 16 vCPUs (AMD EPYC)."]}}